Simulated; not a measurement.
{"material": "C2/m Ni₃Sn₄(20-1) on Fm-3m Ac(111)", "family": "joints between two conductors", "design": {"substrate": "Ac", "film": "Ni3Sn4", "fit": 1}, "method": "One abrupt interface between two stoichiometric slabs in vacuum, at 0 K, with the film strained to the substrate. Indices are on the axes of each space group's standard setting. Each crystal was relaxed beforehand in r²SCAN+rVV10 in VASP. The learned potential PET-MAD ranked its faces and endings, and with D3 chose the arrangement, and but for magnetic metals and some other magnets set the film's thinning and inner displacements and each slab's far face, which DFT holds as they are. r²SCAN+rVV10 in our DFT code (PAW, 480 eV, dipole correction) relaxed up to 6 Å on each side of the interface, and the same atoms of each slab alone, for up to three pairs of endings. The values are those of the pair with the highest work of separation less the cost of its two cuts, which is the potential's less what the bare slabs gain in DFT.", "check_against_measurements": {"summary": "The works were compared with published values for 30 pairs. The 6 pairs of solid elements, whose values rest on estimated surface energies, were 0.27 J/m² off (root mean square), but the 24 of a metal on a carbide, nitride or boride, mostly measured as liquid drops and then raised by 28% (the median by which the solid metals' calculated surface energies exceed their liquids' measured surface tensions), were 1.3 J/m² too high on average, and their differences hardly beat predicting none (1.15 against 1.26 J/m²). The work functions of 41 faces, nearly all of elements, were 0.31 eV off, and 0.11 eV too low on average. Works between other compounds, and the distance, are unchecked. About a fifth of the library was added after this comparison: most of its magnets, ordered alloys and semimetals, every crystal of over 24 atoms, and those with Pr, Nd or a noble gas.", "properties": {"work of separation": {"bar": "missed, with an error in a change of 1.18 J/m², against a bar of 0.45 and 1.44 for predicting no change", "least_change_taken_as_resolved": "1.45 J/m²"}, "contact potential": {"bar": "missed, with an error in a change of 0.41 eV, against a bar of 0.30 and 0.82 for predicting no change", "least_change_taken_as_resolved": "0.45 eV"}}}, "warnings": ["Nothing tests how far the two crystals would react in time, or whether this interface could be grown. Other faces, endings or oxygen contents can give very different values."], "caution": "Some of these results are doubtful; see the notes after them.", "substrate": {"formula": "Ac", "space_group": "Fm-3m", "lattice_lengths_A": [5.657, 5.657, 5.657], "face": "(111)", "cells_in_the_ending": 1, "outer_planes_before_relaxing": "Ac, Ac at 3.3 Å", "bare_work_function_eV": 3.11}, "film": {"formula": "Ni3Sn4", "space_group": "C2/m", "lattice_lengths_A": [12.135, 4.041, 5.201], "face": "(20-1)", "cells_in_the_ending": 1, "outer_planes_before_relaxing": "Sn, Ni at 0.3 Å, Ni at 0.7 Å, Ni at 1.2 Å", "on_the_relaxed_bare_face": "each element's outermost atom lies at a depth of 0.0 Å for Sn and 0.5 Å for Ni", "note": "The lattice lengths are the unstrained crystal's, and the bare levels the strained film's.", "bare_work_function_eV": 4.42}, "fit": "2 cells of Ni₃Sn₄(20-1) on 4 of Ac(111), with [010] along [10-1], in 55.4 Å² and 58 atoms; the film is strained by +0.7% and −1.0% in the plane and +0.4% along its normal", "values": {"work_of_separation_J_per_m2": 2.48, "shortest_distance_across_A": 2.87, "contact_potential_eV": 1.3}, "standard_errors": {}, "definitions": {"work_of_separation_J_per_m2": "The energy to part the interface into two relaxed slabs, with the film still strained.", "shortest_distance_across_A": "The shortest distance between an atom of the substrate and one of the film.", "contact_potential_eV": "The film's work function less the substrate's, on the bare faces that join."}, "search": ["the learned potential PET-MAD, with D3's dispersion, relaxed 48 placings of 3 pairs of endings, and has a work of separation of 2.93 J/m² for this one", "Ni₃Sn₄ ends, before relaxing and in one cell of its face, in Sn, Ni at 0.3 Å, Ni at 0.7 Å, Ni at 1.2 Å"], "other_endings": ["in the same DFT with Ni₃Sn₄ ending in Sn, Sn at 1.3 Å, Ni at 1.7 Å, Ni at 2.1 Å (the cut goes through a plane of Sn₂, and leaves it partly filled, with Sn), which ranks 0.17 J/m² behind: contact potential +1.31 eV and work of separation 2.32 J/m², with a bare work function of 4.43 eV for Ni₃Sn₄ and Ni–Ac nearest across (its joined cell's furthest atom, of Ac, moved 1.50 Å; less sure, for a rearranged joined cell and a slab that may have changed form)", "in the same DFT with Ni₃Sn₄ ending in Sn₂, Sn at 1.6 Å, Ni at 1.9 Å, Ni at 2.4 Å, which ranks 0.32 J/m² behind: contact potential +1.61 eV and work of separation 2.15 J/m², with a bare work function of 4.73 eV for Ni₃Sn₄ and Sn–Ac nearest across (its joined cell's furthest atom, of Ac, moved 0.42 Å)"], "bonding": "shortest distance across 2.87 Å (Ni–Ac, the film's atom first); contacts within 1.17 times their covalent radii and 0.7 Å of both atoms' shortest: Ni–Ac 18.0 per nm² at 2.87–3.32 Å, Sn–Ac 18.0 per nm² at 3.36–3.77 Å", "structure": {"cell_A": [[4.0, 0.0, 0.0], [0.0, 13.857, 0.0], [0.0, 0.0, 38.4]], "symbols": "Ac Ac Ac Ac Ac Ac Ac Ac Ac Ac Ac Ac Ac Ac Ac Ac Sn Sn Sn Ni Ni Ni Sn Sn Sn Sn Ni Ni Ni Sn Sn Sn Sn Ni Ni Ni Sn Sn Sn Sn Ni Ni Ni Sn Sn Sn Sn Ni Ni Ni Sn Sn Sn Sn Ni Ni Ni Sn", "substrate_atoms": 16, "positions_from_the_learned_potential_A": [[3.97, 0.01, 7.54], [1.98, 1.15, 10.63], [0.45, 2.47, 13.94], [3.01, 0.56, 16.94], [1.97, 3.48, 7.54], [3.98, 4.62, 10.63], [1.96, 5.9, 13.67], [3.01, 4.34, 17.01], [3.97, 6.94, 7.54], [1.98, 8.08, 10.63], [3.56, 9.39, 13.94], [1.0, 7.49, 16.95], [1.97, 10.41, 7.54], [3.98, 11.55, 10.63], [2.03, 12.84, 13.67], [1.01, 11.27, 17.02], [3.02, 10.39, 30.86], [1.01, 12.79, 30.66], [3.01, 1.0, 29.29], [3.02, 12.2, 28.88], [3.02, 9.4, 28.53], [1.01, 13.64, 28.02], [1.01, 10.92, 27.9], [3.01, 13.11, 26.42], [3.02, 8.53, 26.17], [1.02, 10.72, 24.86], [3.02, 1.08, 24.54], [3.01, 12.18, 24.11], [3.02, 9.44, 23.71], [1.02, 13.64, 23.31], [1.02, 8.9, 22.08], [3.01, 11.26, 21.8], [1.01, 13.39, 20.15], [1.01, 10.67, 20.22], [1.02, 8.0, 19.73], [3.01, 12.11, 19.28], [3.02, 9.49, 18.99], [1.02, 3.46, 30.86], [3.01, 5.86, 30.66], [1.01, 7.93, 29.29], [1.01, 5.27, 28.88], [1.01, 2.47, 28.53], [3.02, 6.71, 28.02], [3.01, 3.99, 27.9], [1.01, 6.18, 26.42], [1.01, 1.6, 26.17], [3.02, 3.79, 24.86], [1.02, 8.01, 24.54], [1.01, 5.25, 24.11], [1.02, 2.51, 23.71], [3.02, 6.72, 23.31], [3.01, 1.97, 22.08], [1.01, 4.33, 21.8], [3.02, 6.46, 20.14], [3.01, 3.74, 20.22], [3.01, 1.07, 19.72], [1.02, 5.18, 19.28], [1.01, 2.56, 18.99]], "relaxed_positions_A": [[3.97, 0.01, 7.54], [1.98, 1.15, 10.63], [0.27, 2.28, 14.06], [2.94, 0.53, 17.2], [1.97, 3.48, 7.54], [3.98, 4.62, 10.63], [1.93, 5.73, 13.76], [3.02, 4.37, 17.27], [3.97, 6.94, 7.54], [1.98, 8.08, 10.63], [3.72, 9.21, 14.07], [1.06, 7.45, 17.2], [1.97, 10.41, 7.54], [3.98, 11.55, 10.63], [2.04, 12.66, 13.77], [0.98, 11.3, 17.27], [3.0, 10.28, 31.18], [1.0, 12.68, 30.98], [3.0, 0.89, 29.61], [3.0, 12.09, 29.2], [3.0, 9.29, 28.85], [1.0, 13.53, 28.34], [1.0, 10.81, 28.22], [3.0, 13.0, 26.74], [3.0, 8.42, 26.49], [1.0, 10.6, 25.18], [3.0, 0.97, 24.85], [3.0, 12.07, 24.42], [3.0, 9.35, 24.06], [1.0, 13.56, 23.59], [1.0, 8.82, 22.4], [2.99, 11.18, 22.09], [1.0, 13.32, 20.44], [0.99, 10.57, 20.51], [1.0, 7.96, 20.03], [2.99, 12.06, 19.56], [3.0, 9.44, 19.25], [1.0, 3.35, 31.18], [3.0, 5.75, 30.98], [1.0, 7.82, 29.61], [1.0, 5.16, 29.2], [1.0, 2.36, 28.85], [3.0, 6.6, 28.34], [3.0, 3.88, 28.22], [1.0, 6.07, 26.74], [1.0, 1.49, 26.49], [3.0, 3.68, 25.18], [1.0, 7.9, 24.85], [1.0, 5.14, 24.42], [1.0, 2.43, 24.06], [3.0, 6.63, 23.59], [3.0, 1.89, 22.4], [1.01, 4.25, 22.09], [3.01, 6.4, 20.44], [3.01, 3.64, 20.51], [3.01, 1.03, 20.03], [1.01, 5.13, 19.56], [1.0, 2.52, 19.25]], "largest_force_eV_per_A": 0.079}, "notes_on_the_results": {"warnings": ["The joined cell has rearranged, moving an atom of Ac in Ac by 1.4 Å, and another search could end elsewhere.", "In the joined cell, through much of the slab of Ac, some distances between neighbours have changed by about 0.3 Å beyond any strain, so it may no longer have the structure that is named."]}, "run_times": ["structure search with the learned potential PET-MAD and D3 (58 atoms): 120 s on 16 vCPUs (Intel Xeon).", "r²SCAN+rVV10 relaxation of a slab in our DFT code, 4 runs (16 to 58 atoms): 127 to 1,748 s each on 16 vCPUs (Intel Xeon).", "r²SCAN+rVV10 single point of a slab in our DFT code, 4 runs (16 to 58 atoms): 43 to 724 s each on 16 vCPUs (Intel Xeon).", "r²SCAN+rVV10 relaxation of a slab in our DFT code, 3 runs (42 atoms): 87 to 92 s each on 16 vCPUs (Intel Xeon).", "r²SCAN+rVV10 single point of a slab in our DFT code, 3 runs (42 atoms): 45 to 64 s each on 16 vCPUs (Intel Xeon)."]}